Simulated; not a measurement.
{"formula": "AgCoCr4Se8", "space_group": "F-43m", "property": "orbital make-up of the electronic states", "method": {"name": "r²SCAN, with Löwdin's projections of the states", "program": "our DFT code", "known_error": "In our tests on 61 crystals, our DFT code and VASP agreed within 0.05 eV on a centre and 1 point on a share nine times in ten, but another choice of orbitals often changes a share by 10 to 60% of itself, and typically moves a centre by 0.1 eV, or by 0.3 for an early metal's d and 0.7 for a metal's p."}, "notes": ["Our DFT code projects the states on free atoms' orbitals, made orthogonal by Löwdin's method, and our own script averages over energy, so counts and shares are approximate.", "A shell's centre is the mean energy of the middle 80% of its filled states, over all its element's atoms, and its marks are the means around their 10% and 90% points. Its count includes its share of the bonds, so a formally empty shell has one too.", "Energies are from the Fermi level, and states are counted down to −12 eV, or −17 for Cr 3d and Se 4p. A shell may have gaps between its marks, so its centre is a mean and needn't be a level. Weight in a distant band can pull a mark far out, and the centre too.", "Densities of states are of both spins, and are converged to about 5%, except beside narrow peaks and in dips. Those at the Fermi level are averaged over about 0.1 eV, so beside a steep edge they take in its tail.", "The rest of the states lies in shells that aren't named, such as most elements' outer s, or in no orbital, as between the atoms. Most metals' empty p shells aren't projected on, so their neighbours' counts and shares take in part of that weight.", "These states are calculated without spin–orbit coupling, which would split Se 4p.", "The remaining notes are on the crystal's structure and ground state.", "Without a U, r²SCAN can turn an insulating sulfide or selenide with moments into a metal, as r²SCAN did GaV₄S₈ in our tests, though most such metals had no gap in HSE06 either.", "r²SCAN can give a metal moments that are too large, or that the real one lacks, and can choose the wrong order."], "caution": "The crystal's structure or ground state is in some doubt; see the notes after the results.", "structure": {"cell": {"a": 10.556}, "sites": [["Ag", "4a", 0, 0, 0], ["Co", "4c", 0.25, 0.25, 0.25], ["Cr", "16e", 0.6254, 0.6254, 0.6254], ["Se", "16e", 0.3821, 0.3821, 0.3821], ["Se", "16e", 0.8617, 0.8617, 0.8617]], "relaxed_in": "r²SCAN", "starting_structure": "a calculated one, made by putting other elements into a structure from the Materials Project or the Crystallography Open Database and relaxing it with the learned potential PET-OMat"}, "values": {"filled_shells": {"Ag 4d": {"electrons_per_atom": 9.7, "centre_eV": -3.77, "lower_mark_eV": -4.9, "upper_mark_eV": -1.7}, "Co 3d": {"electrons_per_atom": 7.5, "centre_eV": -2.58, "lower_mark_eV": -4.4, "upper_mark_eV": -0.7}, "Cr 3d": {"electrons_per_atom": 4.7, "centre_eV": -1.96, "lower_mark_eV": -4.6, "upper_mark_eV": -0.8}, "Se 4p": {"electrons_per_atom": 4.6, "centre_eV": -2.83, "lower_mark_eV": -4.9, "upper_mark_eV": -0.8}}, "states_at_the_fermi_level_per_eV_per_atom": 0.45, "mean_states_per_eV_per_atom_in_ranges_from_the_fermi_level": {"−1.5 to 0 eV": 0.99, "−0.3 to 0 eV": 0.53, "0 to 0.3 eV": 0.23, "0 to 1.5 eV": 0.19}, "shares_at_the_fermi_level_percent": {"Se 4p": 59, "Cr 3d": 17, "Co 3d": 16, "Ag 4d": 4, "the rest": 4}, "states_at_the_fermi_level_per_eV_per_atom_of_its_element": {"Ag 4d": 0.27, "Co 3d": 1.0, "Cr 3d": 0.27, "Se 4p": 0.46}}, "ground_state": {"method": "r²SCAN", "program": "our DFT code", "energy_above_hull_meV_per_atom": 7, "magnetic_order": "ferrimagnetic"}, "notes_on_the_results": {"notes": ["Within 1.5 eV of the Fermi level the density of states, per eV and atom and averaged over about 0.1 eV, is highest (2.32) at −1.20 eV. It stays above half of that from −1.43 to −1.02 eV. Unaveraged, it is under 0.002, as in a gap or a very light band, from about +0.38 to +0.78 eV.", "The remaining notes are on the crystal's structure and ground state.", "The Co ions lie on a symmetry axis and, by a rough count from the net moment, may have their d level partly filled, and no run started from a Jahn–Teller distortion that alternates from ion to ion. So r²SCAN could have missed a gap that needs such a distortion, or an order of the orbitals or charges.", "The ground state's Fermi level lies about 0.4 eV below a gap of about 0.4 eV, with 1 hole between them for every 14 atoms."]}, "run_times": {"this_property": ["Our DFT code, r²SCAN single point with density of states (14 atoms, 6×6×6 k-mesh, 11×11×11 k-mesh for the density of states, spin-polarised): 77 s on 16 vCPUs (AMD EPYC)."]}}